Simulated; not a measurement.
{"series": "Bi adatoms on metals' bcc (110) faces", "what_changes": "the substrate's metal", "about": "These values are gathered from the members' own records, and the series may have further members that aren't given here. A pair of members is compared in the methods that have both. The methods disagree on it if two put it in opposite orders, each by more than any stated margin, and it's otherwise too close to tell if one is within that margin. Signs are counted likewise. A percentage is null where the mean size is within the margin. Agreement between methods doesn't show that they're right.", "quantities": [{"quantity": "barrier for hopping, in the easiest direction, in eV", "methods_and_checks": ["Plane-wave PAW in the DFT code. Sites and paths were searched on a learned potential that was corrected to each member's first method, and were converged in every semilocal one, while any hybrid's values are single points. A barrier for hopping is the highest saddle on the lowest route that was found from the adatom's lowest site to a copy of it, less that site's energy. On flat faces, mostly of metals, r²SCAN+rVV10's barriers have a median error of 26% against 87 measurements, which misses our mark of 20%."], "members": [{"member": "V(110)", "note": "Its own record lists a doubt.", "PBEsol": 0.108, "r²SCAN+rVV10": 0.144, "RPBE": 0.129}, {"member": "Fe(110)", "RPBE": 0.193, "r²SCAN+rVV10": 0.23}, {"member": "Nb(110)", "r²SCAN+rVV10": 0.299, "PBEsol": 0.328, "RPBE": 0.285}, {"member": "Mo(110)", "r²SCAN+rVV10": 0.518, "PBEsol": 0.501, "RPBE": 0.455}, {"member": "Ta(110)", "r²SCAN+rVV10": 0.369, "PBEsol": 0.376, "RPBE": 0.342}, {"member": "W(110)", "r²SCAN+rVV10": 0.573, "PBEsol": 0.555, "RPBE": 0.501}], "agreement": {"margin": 0.02, "RPBE against r²SCAN+rVV10": {"on_each_member's_sign": {"agree": 6, "disagree": 0}, "on_each_pair's_order": {"agree": 15, "disagree": 0}, "mean_difference": -0.038, "mean_absolute_difference_as_percent_of_the_mean_size": 10.7, "mean_absolute_difference_in_changes_between_members_as_percent_of_their_mean_size": 14.4}, "PBEsol against r²SCAN+rVV10": {"on_each_member's_sign": {"agree": 5, "disagree": 0}, "on_each_pair's_order": {"agree": 10, "disagree": 0}, "mean_difference": -0.007, "mean_absolute_difference_as_percent_of_the_mean_size": 5.6, "mean_absolute_difference_in_changes_between_members_as_percent_of_their_mean_size": 14.4}}}, {"quantity": "adsorption energy, in eV", "methods_and_checks": ["Plane-wave PAW in the DFT code. Sites and paths were searched on a learned potential that was corrected to each member's first method, and were converged in every semilocal one, while any hybrid's values are single points. An adsorption energy is from the clean slab and the free atom, and is negative where the atom binds. Against 26 measured adsorption energies of metal atoms, nearly all on metals, r²SCAN+rVV10's median error is 26% (0.53 eV; always guessing the measured median gives 15%), and it binds too strongly in 21. That misses our mark of 10%."], "members": [{"member": "V(110)", "note": "Its own record lists a doubt.", "PBEsol": -4.371, "r²SCAN+rVV10": -3.973, "RPBE": -3.572}, {"member": "Fe(110)", "RPBE": -3.424, "r²SCAN+rVV10": -4.057}, {"member": "Nb(110)", "r²SCAN+rVV10": -4.092, "PBEsol": -4.303, "RPBE": -3.483}, {"member": "Mo(110)", "r²SCAN+rVV10": -4.393, "PBEsol": -4.639, "RPBE": -3.745}, {"member": "Ta(110)", "r²SCAN+rVV10": -4.31, "PBEsol": -4.495, "RPBE": -3.671}, {"member": "W(110)", "r²SCAN+rVV10": -4.539, "PBEsol": -4.743, "RPBE": -3.869}], "agreement": {"margin": 0.02, "all methods": {"on_each_member's_sign": {"agree": 6, "disagree": 0}, "on_each_pair's_order": {"agree": 13, "disagree": 2}}, "RPBE against r²SCAN+rVV10": {"on_each_member's_sign": {"agree": 6, "disagree": 0}, "on_each_pair's_order": {"agree": 13, "disagree": 2}, "mean_difference": 0.6, "mean_absolute_difference_as_percent_of_the_mean_size": 14.2, "mean_absolute_difference_in_changes_between_members_as_percent_of_their_mean_size": 36.2}, "PBEsol against r²SCAN+rVV10": {"on_each_member's_sign": {"agree": 5, "disagree": 0}, "on_each_pair's_order": {"agree": 9, "disagree": 1}, "mean_difference": -0.249, "mean_absolute_difference_as_percent_of_the_mean_size": 5.8, "mean_absolute_difference_in_changes_between_members_as_percent_of_their_mean_size": 32.7}}}]}